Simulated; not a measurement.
{"material": "amorphous Si₆₆Al₃₄ oxynitride with 45% N", "nominal_atomic_percent": {"Al": 13.63, "N": 26.96, "O": 32.95, "Si": 26.46}, "how_its_cells_were_made": "The learned potential PET-MAD-S 1.6 cooled 6 melts of about 99 atoms (starting temperature 3700 to 4300 K) at 81 to 94 K/ps, with its pressure corrected to DFT's, to 45% of their starting temperature, and then to 300 K in a few ps. VASP, in r²SCAN+rVV10 without spin, then relaxed each glass's atoms and volume at 0 K. Springs kept the hot anions from pairing. So fast a quench leaves more disorder than a real glass has, and the composition may really crystallise or unmix.", "cell": "Number 6 of 6. One cell's values scatter about the glass's.", "atoms_in_the_cell": {"Al": 14, "N": 28, "O": 33, "Si": 27}, "structure": {"method": "A learned potential's quench, last relaxed in r²SCAN+rVV10 by our DFT code.", "cubic_cell_side_angstrom": 10.496, "positions_angstrom": {"Al": [[8.37, 2.48, 7.21], [1.3, 9.6, 1.36], [8.3, 3.06, 0.34], [9.97, 7.88, 5.73], [2.31, 6.38, 2.21], [4.45, 2.72, 4.26], [1.0, 1.05, 6.9], [2.93, 2.75, 1.9], [10.48, 4.69, 1.95], [2.98, 7.01, 4.79], [9.17, 5.1, 6.89], [3.6, 2.89, 6.84], [7.72, 8.53, 3.65], [8.85, 10.42, 0.57]], "N": [[5.56, 7.38, 1.07], [5.85, 0.84, 9.98], [7.93, 10.22, 4.19], [8.08, 4.03, 5.84], [4.37, 7.04, 8.89], [1.45, 0.69, 0.55], [4.12, 2.5, 0.56], [1.17, 3.25, 1.78], [2.33, 5.54, 3.9], [8.23, 7.17, 1.99], [0.78, 10.42, 8.31], [8.5, 10.48, 9.23], [8.86, 1.95, 4.16], [8.72, 7.25, 4.58], [9.3, 1.66, 1.06], [6.86, 1.42, 7.29], [5.93, 8.29, 3.72], [4.34, 7.53, 5.97], [8.59, 5.94, 8.36], [9.55, 0.92, 6.66], [0.79, 5.1, 8.81], [4.53, 9.86, 1.84], [2.97, 6.55, 0.45], [9.24, 8.55, 7.37], [1.87, 9.82, 3.02], [0.51, 6.48, 2.07], [7.28, 9.58, 1.23], [9.08, 4.62, 3.17]], "O": [[1.83, 7.4, 8.17], [2.2, 8.96, 10.2], [1.53, 8.09, 5.22], [10.26, 9.63, 4.81], [6.0, 5.57, 6.89], [3.47, 1.56, 3.19], [0.29, 3.79, 5.07], [7.62, 7.8, 9.81], [6.5, 1.26, 2.22], [6.09, 1.63, 4.59], [4.47, 3.75, 2.65], [4.38, 2.91, 8.39], [3.89, 9.75, 4.49], [1.76, 2.63, 7.45], [0.02, 6.25, 6.45], [5.15, 4.91, 0.14], [7.92, 2.59, 9.13], [6.62, 7.85, 7.52], [6.74, 5.51, 4.1], [4.26, 1.44, 6.14], [0.48, 2.58, 9.71], [10.05, 7.09, 10.23], [5.88, 9.82, 6.07], [9.82, 3.52, 7.54], [3.51, 7.53, 3.0], [2.27, 5.18, 6.52], [3.3, 0.65, 9.05], [2.85, 3.18, 5.15], [9.41, 4.58, 0.3], [5.19, 3.8, 5.46], [6.86, 3.5, 1.19], [10.08, 9.1, 1.25], [1.78, 0.43, 5.52]], "Si": [[7.35, 1.19, 3.59], [7.19, 1.05, 8.93], [5.25, 6.99, 7.34], [9.23, 3.58, 4.48], [5.09, 8.8, 5.11], [1.29, 6.05, 7.5], [9.6, 10.1, 7.98], [6.46, 4.78, 5.55], [1.43, 9.64, 4.64], [5.27, 3.64, 1.15], [7.14, 7.93, 0.81], [8.21, 6.05, 3.5], [9.76, 5.65, 9.56], [4.38, 1.79, 9.56], [8.05, 7.59, 8.24], [4.89, 8.21, 2.4], [0.7, 3.44, 8.43], [9.87, 7.42, 1.34], [5.78, 0.92, 6.13], [1.83, 4.43, 5.01], [3.47, 10.43, 3.07], [2.76, 7.48, 9.52], [1.9, 0.03, 9.54], [5.94, 0.16, 1.13], [9.21, 0.45, 5.02], [4.63, 6.4, 0.01], [0.43, 2.04, 0.77]]}}, "density": {"method": "The volume that VASP's r²SCAN+rVV10 gave after the learned potential's quench.", "known_error": "It was 4% from the measured density (root mean square) in 45 oxide glasses and dense films.", "g_per_cm3": 2.95}, "thermal_conductivity": {"method": "Calculated by the harmonic theory of Allen and Feldman, in r²SCAN+rVV10 without spin, by our plane-wave PAW DFT code. That relaxed the cell's atoms again at its volume, to 0.003 eV/Å, and found its force constants by perturbation theory, at 500 eV and Γ. They were interpolated to 4×4×4 wavevectors, with the long-ranged forces of the Born charges. A mode's diffusivity sums its couplings to the others by the heat flux, and we gave that sum's delta function a Gaussian's standard deviation of 1.6 meV, which is four spacings of the lower half of the modes. The modes have Bose–Einstein statistics, and the structure is frozen at every temperature. Anharmonicity, the long free paths of sound waves, any electrons' heat and a film's interfaces are left out.", "known_error": "It usually reads low, and it failed its check on films. For about 55 bulk oxide glasses at room temperature, it gave a median 0.8 of the measured value, and 0.65 to 1.1 for eight in ten. About a quarter of those were measured as diffusivities, which we multiplied by our own heat capacities. For 19 oxide and nitride films the median was 0.8 too, but that range was 0.5 to 1.6, and it predicted the changes between one laboratory's films no better than assuming none. In–Zn and In–Ga–Zn oxides read 0.45 to 0.75, and no oxide of Hf or Zr could be checked. Other temperatures are nearly unchecked, and the cold values can be much lower still, as Si₃N₄'s was at 100 K.", "at_300_k_w_per_m_k": 1.33, "along_x_y_and_z_at_300_k_w_per_m_k": [1.4, 1.32, 1.29], "by_temperature_w_per_m_k": {"100 K": 0.512, "150 K": 0.814, "200 K": 1.04, "250 K": 1.21, "300 K": 1.33, "400 K": 1.5, "500 K": 1.6, "600 K": 1.66}}, "dielectric_response": {"method": "Perturbation theory in r²SCAN+rVV10 by our DFT code, on a shifted 2×2×2 mesh, with the ions' part from the harmonic modes at Γ. One soft mode can dominate that part in a cell.", "known_error": "These weren't themselves checked against measurements. In 356 oxide cells both constants were a median 2% above those of a method in VASP, whose static constant erred by about 25% against measured oxides. That one was 1.6 to 1.8 times too high for five of nine films with much La or Zr, and only 0.4 to 0.6 of the four highest measured constants, those of Nb₂O₅, SrTa₂O₆, LaLuO₃ and a bismuth borate.", "electronic_dielectric_constant": 3.28, "static_dielectric_constant": 7.82, "mean_born_charges_e": {"Al": 2.84, "N": -2.26, "O": -1.93, "Si": 3.22}}, "run_times": ["r²SCAN+rVV10 relaxation, perturbation theory with a field and Allen–Feldman sums in our DFT code (102 atoms): 340 s on 16 vCPUs (AMD EPYC)."]}